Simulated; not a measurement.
{"formula": "SrCaMgSi2O7", "space_group": "P2_1", "property": "lattice thermal conductivity", "of": {"temperature_K": 300}, "method": {"name": "the phonons' Boltzmann equation with three-phonon, four-phonon and isotope scattering, and wave-like tunnelling between branches, on forces from r²SCAN", "program": "The DFT code, phono3py 4.13 and FourPhonon 1.3, with our own scripts for the force constants", "known_error": "In our test of r²SCAN near 300 K on 7 crystals with such strongly damped phonons, it was typically a factor of 1.4 from the measured value, and mostly too low."}, "notes": ["Sr and Ca are ordered here on sites with like surroundings, over which a real sample may mix them at random. The conductivity is the ordered model's. Scattering by disorder is left out, so the disordered alloy's may be several times lower, above all where it mixes unlike masses.", "The conductivity is a mean over directions, for the perfect lattice as it is at 0 K, whether or not that survives to this temperature.", "The force constants were fitted to the forces in 142 randomly displaced supercells, with Born charges found by perturbation theory with r²SCAN.", "The strongest bonds set the cubic forces' share, which says little of a loosely held atom.", "The carriers' medians are weighted by the heat that each mode carries, and that of the free path needn't be the product of the other two. These medians follow whichever modes still carry the heat, so more scattering can raise them.", "Branches are counted from the lowest at each wavevector.", "The phonons' mesh has 225 wavevectors, and a listed mode's share of the heat is that of all its equivalent wavevectors together. The modes nearest Γ also stand for the longer waves that the mesh misses, so their shares, and those of the lowest frequencies, depend on the mesh. The four-phonon rates are sampled at random, so the lifetime and share of a mode that is scattered mostly that way can be far off.", "Tunnelling between branches is in the conductivity, and is left out of the shares of the heat and of the medians.", "An element's sites are numbered in the order in which the structure lists them.", "Wavevectors q are in the reciprocal axes of the conventional cell.", "The remaining notes are on the crystal's structure and ground state.", "The gap in r²SCAN is typically 20 to 30% too narrow, by our tests."], "caution": "Some of these results are doubtful; see the notes after them.", "structure": {"cell": {"a": 5.075, "b": 7.948, "c": 7.895, "beta": 91.08}, "sites": [["Sr", "2a", 0.0132, 0, 0.0874], ["Ca", "2a", -0.005, 0.6573, 0.4153], ["Mg", "2a", 0.4963, 0.8335, 0.7464], ["Si", "2a", 0.4296, 0.4766, 0.6015], ["Si", "2a", 0.4448, 0.1958, 0.8803], ["O", "2a", 0.2395, 0.696, 0.1216], ["O", "2a", 0.255, 0.9834, 0.3997], ["O", "2a", 0.2777, 0.4168, 0.429], ["O", "2a", 0.2941, 0.0247, 0.8207], ["O", "2a", 0.2835, 0.6486, 0.6606], ["O", "2a", 0.3112, 0.2546, 0.056], ["O", "2a", 0.3258, 0.3344, 0.7402]], "relaxed_in": "r²SCAN", "starting_structure": "a calculated one from the Materials Project"}, "values": {"conductivity_W_per_m_K": 1.4, "conductivity_by_axis_W_per_m_K": {"a": 0.96, "b": 1.6, "c": 1.6}, "isotopically_pure_conductivity_W_per_m_K": 1.4, "conductivity_in_100_nm_grains_W_per_m_K": 1.3, "conductivity_by_axis_within_one_100_nm_grain_W_per_m_K": {"a": 0.91, "b": 1.5, "c": 1.5}, "frequency_below_which_heat_is_carried_in_100_nm_grains_cm-1": {"50%": 93, "90%": 513}, "percent_of_heat_by_the_lowest_three_branches_in_100_nm_grains": 44, "lattice_thermal_diffusivity_mm2_per_s": 0.64, "isochoric_heat_capacity_MJ_per_m3_K": 2.17, "heat_carriers": {"median_free_path_nm": 2.0, "median_speed_km_per_s": 2.7, "median_lifetime_ps": 0.86, "percent_of_heat_capacity_that_carries_half_the_heat": 1.3}, "frequency_below_which_heat_is_carried_cm-1": {"50%": 76, "90%": 508}, "percent_of_heat_by_frequency_cm-1": {"0 to 100": 57, "100 to 200": 11, "200 to 300": 9, "300 to 400": 10, "400 to 500": 2, "500 to 600": 7, "over 600": 3}, "percent_of_heat_by_branch": {"1": 11, "2": 32, "3": 8, "4": 4, "5": 1, "6": 1, "7 to 72": 43}, "modes_that_carry_the_most_heat": [{"branch": 2, "at": "q = (0, 1/5, 0)", "equivalent_wavevectors": 2, "frequency_cm-1": 35, "speed_km_per_s": 4.0, "lifetime_ps": 18, "percent_of_heat": 8.7}, {"branch": 2, "at": "q = (0, 0, 1/5)", "equivalent_wavevectors": 2, "frequency_cm-1": 35, "speed_km_per_s": 3.9, "lifetime_ps": 12, "percent_of_heat": 5.8}, {"branch": 2, "at": "q = (1/9, 1/5, 0)", "equivalent_wavevectors": 4, "frequency_cm-1": 43, "speed_km_per_s": 3.7, "lifetime_ps": 7.0, "percent_of_heat": 4.7}, {"branch": 2, "at": "q = (1/9, 0, 1/5)", "equivalent_wavevectors": 2, "frequency_cm-1": 43, "speed_km_per_s": 3.7, "lifetime_ps": 8.6, "percent_of_heat": 2.9}, {"branch": 1, "at": "q = (1/9, 1/5, 0)", "equivalent_wavevectors": 4, "frequency_cm-1": 41, "speed_km_per_s": 3.4, "lifetime_ps": 3.6, "percent_of_heat": 2.1}, {"branch": 1, "at": "q = (1/9, 0, −1/5)", "equivalent_wavevectors": 2, "frequency_cm-1": 40, "speed_km_per_s": 3.4, "lifetime_ps": 6.5, "percent_of_heat": 1.8}, {"branch": 2, "at": "q = (1/9, 1/5, −1/5)", "equivalent_wavevectors": 4, "frequency_cm-1": 51, "speed_km_per_s": 3.4, "lifetime_ps": 3.1, "percent_of_heat": 1.6}, {"branch": 2, "at": "q = (1/9, 0, 0)", "equivalent_wavevectors": 2, "frequency_cm-1": 25, "speed_km_per_s": 3.3, "lifetime_ps": 5.6, "percent_of_heat": 1.6}], "heat_capacity_weighted_anharmonic_linewidth_percent_of_frequency": 6.6, "cubic_forces_at_classical_thermal_displacements_percent_of_harmonic": 14, "four_phonon_percent_of_heat_carrying_phonons_scattering": 17, "tunnelling_percent_of_conductivity": 48}, "ground_state": {"method": "r²SCAN", "program": "dft", "energy_above_hull_meV_per_atom": 11, "magnetic_order": "none"}, "notes_on_the_results": {"notes": ["The conductivity would be 18% higher without four-phonon scattering, and unchanged in the relaxation-time approximation.", "Our own correction for the longest sound waves, which phono3py's mesh samples poorly, gives 8% of the conductivity.", "The grains' walls are taken to scatter every phonon. The conductivity in grains includes 0.67 W/(m K) of tunnelling, which was calculated again with the walls' scattering added to the modes' widths. The values by axis within one grain include tunnelling.", "Tunnelling isn't calculated again for the mean values without four-phonon scattering and with one isotope of each element, but is held at 0.66 W/(m K).", "By the fitted force constants, the lowest optical mode at Γ is 67 cm⁻¹, with 49% of its kinetic energy on O (14% on O5) and 32% on Ca; and the lowest mode of the waves that double the cell, at q = (0, 0, 1/2), is 37 cm⁻¹, with 54% of its kinetic energy on O (18% on O5 and 11% on O3), 28% on Ca and 11% on Si. Under 40 cm⁻¹ the fit can be off by tens of cm⁻¹, and can hide a weak instability. A mode can be low because its atoms are heavy, so these shares needn't show which atom is held most loosely.", "At 300 K its phonons are strongly damped. Heat then also shifts their frequencies, which is left out, and can change the value by a third or more.", "A separate calculation of its harmonic spectrum, by frozen waves, found no imaginary mode at its own wavevectors."]}, "run_times": {"this_property": ["Drawing of randomly displaced supercells: 4 s on 4 vCPUs (AMD EPYC).", "r²SCAN single point, 146 runs: from 7 s (72 atoms, 4 k-points) to 32 s (120 atoms, 2×2×2 k-mesh) on 16 vCPUs (AMD EPYC), summing to 32 min.", "r²SCAN DFPT permittivity and Born charges with their ground state (24 atoms, 36 k-points, further k-points of its own for the field's response): 21 s on 16 vCPUs (AMD EPYC).", "phono3py and FourPhonon, phonon Boltzmann transport with three-phonon scattering and randomly sampled four-phonon processes, after a fit of force constants to given forces (24 atoms, 225 three-phonon q-points): 18 min on 16 vCPUs (AMD EPYC).", "Together these used 13 vCPU-hours."]}}